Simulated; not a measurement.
{"formula": "C8H4O6U", "space_group": "C2/c", "property": "Bader charges", "method": {"name": "r²SCAN+rVV10, with Bader's analysis of the density", "program": "our DFT code", "known_error": "In our tests on over 100 crystals, our DFT code's and VASP's mean charges of an element differed by 0.01 e in the median, and by about 0.3 e at most, in perchlorates, where our DFT code's match a calculation with all the electrons."}, "notes": ["Sites are numbered by element in the order of the structure's list, and are given only where an element's atoms differ by 0.05 e or more.", "A Bader charge is not an oxidation state: in a salt it's usually smaller, and in an alloy it also counts how the atoms share the space.", "Our own script averages the atoms' charges, and gives any maximum of the density on a bond between two like atoms of a non-metal or metalloid to those atoms.", "The values leave out spin–orbit coupling.", "The remaining notes are on the crystal's structure and ground state.", "The gap in r²SCAN+rVV10 is typically 20 to 30% too narrow, by our tests.", "With spin–orbit coupling a gap in r²SCAN+rVV10 is usually too narrow, so it needn't be nearer the real one than the gap without."], "values": {"mean_charges_e": {"U": 3.11, "H": 0.1, "C": 0.41, "O": -1.14}, "charges_of_unlike_sites_e": {"H1": 0.11, "H2": 0.06, "H3": 0.12, "C1": -0.01, "C2": -0.01, "C3": 0.0, "C4": -0.03, "C5": 1.69, "O1": -1.24, "O2": -0.91, "O3": -1.25}, "mean_basin_volumes_Å3": {"U": 15.4, "H": 6.0, "C": 9.3, "O": 16.2}}, "structure": {"cell": {"a": 6.108, "b": 8.457, "c": 16.765, "beta": 93.44}, "sites": [["U", "4a", 0, 0, 0], ["H", "4e", 0, 0.2017, 0.25], ["H", "4e", 0, 0.7881, 0.25], ["H", "8f", 0.0951, 0.3587, 0.6292], ["C", "4e", 0, 0.3296, 0.25], ["C", "4e", 0, 0.6598, 0.25], ["C", "8f", 0.0524, 0.4127, 0.182], ["C", "8f", 0.0541, 0.4221, 0.6823], ["C", "8f", 0.1047, 0.3277, 0.1084], ["O", "8f", 0.0651, 0.1814, 0.1031], ["O", "8f", 0.153, 0.1386, 0.5601], ["O", "8f", 0.1881, 0.4056, 0.0531]], "relaxed_in": "r²SCAN+rVV10", "starting_structure": "a measured one from the Crystallography Open Database"}, "ground_state": {"method": "r²SCAN+rVV10", "program": "our DFT code", "energy_above_hull_meV_per_atom": 166, "magnetic_order": "none"}, "notes_on_the_results": {"notes": ["The basins leave out 3% of the cell, where the density is under 0.001 electrons per bohr³."]}, "run_times": {"this_property": ["Our DFT code, r²SCAN+rVV10 single point with Bader charges (38 atoms, 98 k-points): 28 s on 16 vCPUs (AMD EPYC)."]}}